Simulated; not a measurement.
{"subject": "Segregation of F as an interstitial to the (101) twin boundary of TiSi2 (C54)", "series": ["Guests as interstitials at the (101) twin boundary of TiSi2 (C54), in which the guest changes", "F as an interstitial at the grain boundaries of TiSi2 (C54), in which the boundary changes"], "method": "Plane-wave PAW r²SCAN, at a cutoff of 570 eV, with no spin–orbit coupling, zero-point energy or entropy. The periodic cell has 168 sites and one guest for every 0.80 nm² of the boundary, 9.6 Å from its images. Its size is fixed, and its second boundary, whose atoms are held, is 14.5 Å away. The learned potential PET-MAD proposed forms at the boundary from 66 starts. r²SCAN relaxed 6 of those forms, mostly the likeliest to be lowest. The perfect crystal, in a cell of 96 sites, was searched likewise. Throughout, the perfect crystal included, the guest is an added atom. It may prefer another sort of site, which isn't compared here. A guest beside a vacancy wasn't tried, and a large one may lie lower there. Relaxations ran to 0.015 eV/Å, looser than the program's default, on 6 k-points with a Gaussian smearing of 0.25 eV. Each energy is a single point on 24 k-points, at a smearing of 0.15 eV, with a search for lower electronic states, extrapolated to no smearing. In those the program solves a few k-points and interpolates to the rest, which isn't its default, and the search's trials take a coarser mesh. The other cells' meshes are about as dense. The other methods are such single points on r²SCAN's lowest structures, scaled to their own volume of TiSi2: PBEsol (510 eV, lengths × 0.996) and RPBE (510 eV, lengths × 1.0114). Neighbours are an element's atoms up to 1.25 times as far as its nearest. A segregation energy is a form's energy less that of the guest's lowest form in the perfect crystal, so a negative one means that the boundary binds it. Whether the guest would dissolve or precipitate isn't tested.", "known_errors": "In our tests on 6 cases in conducting compounds, twice the area moved the lowest segregation energy by 0.03 eV on average (3% of the mean size, and at most 0.05 eV), and the change in the work of separation by 0.02 eV on average (2% of the mean size, and at most 0.03 eV). Harder searches on other potentials found a form over 0.05 eV lower, in the bulk or at the boundary, in 1 of 20 random cases, and on the faces in 1 of 20. The wider cells were of NiAl, RuAl and TiN, the searches were in those, ZrN and TaN, and neither had a silicide or an antisite. An added guest in a conducting compound has many forms. ", "lab_check": "Too few measurements could be compared to pass or fail our segregation energies in conducting compounds. Against the only one, a loosely measured free energy in NiAl, r²SCAN bound the guest too strongly, by 438% of the measured size.", "clean_boundary": {"method": "r²SCAN", "crystal": "C54", "disorientation_deg": 58.59, "energy_J_m2": 0.306, "excess_volume_A": -0.12, "work_of_separation_J_m2": 3.55, "roomiest_hole_radius_A": 1.76, "roomiest_hole_radius_in_the_bulk_A": 1.74, "repeat_in_coincidence_cells": 1, "found_by": "A search of 928 trials on interatomic potentials, ranked by the learned PET-MAD, varied the grains' slide, the boundary's number of atoms and its repeat, at the crystal's composition. r²SCAN relaxed the lowest candidates, and this is the lowest of those that ended soundly, or the simplest that ties with it."}, "in_the_perfect_crystal": [{"form": "interstitial", "r²SCAN": {"nearest_site_of_the_clean_cell_A": 1.02, "guest_to_neighbours_A": {"Si": [1.73], "Ti": [1.97, 2.13]}, "guest_Voronoi_volume_A3": 11.0, "largest_move_of_the_host_A": 0.84, "guest_Bader_charge_e": -0.95}}, {"form": "interstitial", "r²SCAN": {"nearest_site_of_the_clean_cell_A": 1.15, "guest_to_neighbours_A": {"Si": [1.77, 2.12], "Ti": [2.27, 2.3]}, "guest_Voronoi_volume_A3": 11.3, "largest_move_of_the_host_A": 0.8, "guest_Bader_charge_e": -0.98, "above_the_lowest_eV": 0.03}}], "at_the_boundary": [{"form": "interstitial, on the plane", "such_places_per_nm2": 4.98, "r²SCAN": {"nearest_site_of_the_clean_cell_A": 1.01, "guest_to_neighbours_A": {"Si": [1.69], "Ti": [2.2, 2.2]}, "guest_Voronoi_volume_A3": 11.3, "largest_move_of_the_host_A": 0.68, "guest_Bader_charge_e": -0.98, "segregation_energy_eV": -0.33}}, {"form": "interstitial, 3.5 Å from the plane", "such_places_per_nm2": 9.95, "r²SCAN": {"nearest_site_of_the_clean_cell_A": 1.17, "guest_to_neighbours_A": {"Si": [1.74], "Ti": [2.01, 2.13]}, "guest_Voronoi_volume_A3": 11.0, "largest_move_of_the_host_A": 0.68, "guest_Bader_charge_e": -0.96, "segregation_energy_eV": -0.11}}, {"form": "interstitial, 0.8 Å from the plane", "such_places_per_nm2": 9.95, "r²SCAN": {"nearest_site_of_the_clean_cell_A": 1.11, "guest_to_neighbours_A": {"Si": [1.74], "Ti": [2.3, 2.31]}, "guest_Voronoi_volume_A3": 11.4, "largest_move_of_the_host_A": 0.8, "guest_Bader_charge_e": -0.97, "segregation_energy_eV": -0.05}}, {"form": "interstitial, 0.8 Å from the plane", "such_places_per_nm2": 9.95, "r²SCAN": {"nearest_site_of_the_clean_cell_A": 1.07, "guest_to_neighbours_A": {"Si": [1.76], "Ti": [2.05, 2.07]}, "guest_Voronoi_volume_A3": 10.7, "largest_move_of_the_host_A": 0.74, "guest_Bader_charge_e": -0.96, "segregation_energy_eV": 0.03}}, {"form": "interstitial, 3.6 Å from the plane", "such_places_per_nm2": 9.95, "r²SCAN": {"nearest_site_of_the_clean_cell_A": 1.19, "guest_to_neighbours_A": {"Si": [1.73], "Ti": [2.05, 2.08]}, "guest_Voronoi_volume_A3": 11.0, "largest_move_of_the_host_A": 0.55, "guest_Bader_charge_e": -0.97, "segregation_energy_eV": 0.07}}, {"form": "interstitial, 3.7 Å from the plane", "such_places_per_nm2": 9.95, "r²SCAN": {"nearest_site_of_the_clean_cell_A": 1.2, "guest_to_neighbours_A": {"Si": [1.85, 1.87], "Ti": [2.06]}, "guest_Voronoi_volume_A3": 11.1, "largest_move_of_the_host_A": 0.67, "guest_Bader_charge_e": -1.01, "segregation_energy_eV": 0.19}}], "lowest_form": {"segregation_energy_eV": {"r²SCAN": -0.33, "PBEsol": -0.25, "RPBE": -0.3}, "agreement": "The methods agree on the sign. In r²SCAN, PBEsol and RPBE the boundary binds the guest. They span 0.08 eV, or 24% of the largest."}, "cohesion": {"method": "The cell is parted at the weakest cut that was found for the clean boundary (others may be as weak) by 13 Å of vacuum, with a dipole correction, and relaxed. The change in the work of separation is the guest's energy on the faces less that in its lowest form at the boundary (Rice and Wang's measure), so a positive one strengthens it and a negative one embrittles it. This is ideal brittle parting, with no plasticity, and it matters only as far as the guest gathers there. r²SCAN relaxed 5 of the potential's forms on the faces.", "lab_check": "Too few measurements could be compared to pass or fail our changes to cohesion in conducting compounds. r²SCAN had the right sign for 0 of 2 guests that mechanical tests find to strengthen NiAl's boundaries, or for 2 of 2 with the guest left where the cut finds it. No other compound was checked.", "doubts": ["Some of these results are doubtful; see the notes after them."], "with_the_guest_in_its_lowest_form_on_or_just_under_either_face": {"form": "added, 1.6 Å beyond the outermost plane of a face that ends in Si and Ti", "r²SCAN": {"guest_to_neighbours_A": {"Ti": [2.01, 2.02]}, "largest_move_of_the_host_A": 0.7, "guest_Bader_charge_e": -0.77, "change_in_work_function_eV": 0.16, "segregation_energy_eV": -4.5}, "change_in_work_of_separation_eV_per_guest": {"r²SCAN": -4.18, "PBEsol": -4.32, "RPBE": -4.26}, "at_this_coverage": {"r²SCAN": {"J_m2": -0.83, "percent_of_the_clean_work": -23.5}}, "agreement": "The methods agree on the sign. In r²SCAN, PBEsol and RPBE it lowers the work of separation of the boundary. They span 0.14 eV, or 3% of the largest."}, "with_the_guest_left_where_that_cut_finds_it": {"form": "added, 2.1 Å beyond the outermost plane of a face that ends in Si and Ti", "r²SCAN": {"guest_to_neighbours_A": {"Ti": [1.8]}, "largest_move_of_the_host_A": 0.57, "guest_Bader_charge_e": -0.68, "change_in_work_function_eV": 0.47, "segregation_energy_eV": -4.19}, "change_in_work_of_separation_eV_per_guest": {"r²SCAN": -3.86, "PBEsol": -4.05, "RPBE": -4.1}, "at_this_coverage": {"r²SCAN": {"J_m2": -0.77, "percent_of_the_clean_work": -21.7}}, "agreement": "The methods agree on the sign. In r²SCAN, PBEsol and RPBE it lowers the work of this parting, which isn't the easiest. They span 0.24 eV, or 6% of the largest."}, "notes_on_the_results": {"doubts": ["The host's moves on the faces count from a stored cell, which moves by up to 0.6 Å with no guest.", "In r²SCAN, on the faces, the cell without the guest is magnetic, which may be an artefact."]}}, "structure": {"about": "The lowest form at the boundary, relaxed in r²SCAN, in Å, from the guest outwards. The boundary is normal to z.", "cell": [[8.228, 4.885, 0.0], [-8.228, 4.885, 0.0], [0.0, 0.0, 28.94]], "atoms": "F 0.00 0.00 0.00; Si 1.07 -1.30 0.00; Ti -0.78 0.20 -2.04; Ti -0.78 0.20 2.04; Si -0.48 2.21 0.00; Si -2.37 -0.96 0.00; Si 2.01 0.17 2.09; Si 2.01 0.17 -2.09; Si 2.69 1.43 0.00; Si -0.18 -3.25 0.00; Ti -2.92 1.49 0.00; Si -1.51 -2.24 2.05; Si -1.51 -2.24 -2.05; Ti 1.25 -2.31 -2.16; Ti 1.26 -2.31 2.16; Ti 1.24 2.63 -1.98; Ti 1.24 2.63 1.98; Ti 3.46 -1.00 0.00; Si -1.57 2.62 2.17; Si -1.57 2.62 -2.17; Si -3.59 0.18 2.09; Si -3.59 0.18 -2.09; Si -0.09 -1.07 4.15; Si -0.09 -1.07 -4.15; Si 0.78 4.27 0.00; Si 0.54 1.37 4.13; Si 0.54 1.37 -4.13; Si -2.14 1.33 4.19; Si -2.15 1.33 -4.19; Ti -4.93 -0.98 0.00; Si 2.60 -1.10 -4.18; Si 2.61 -1.10 4.18; Si 4.05 -2.25 2.12; Si 4.06 -2.25 -2.13; Si 4.65 0.20 -2.10; Si 4.65 0.20 2.10; Ti -2.86 -1.10 4.15; Ti -2.86 -1.10 -4.15; Si -4.18 -2.26 -2.07; Si -4.18 -2.26 2.07; Ti 3.32 1.34 -4.15; Ti 3.32 1.34 4.15; Si 0.51 -3.54 4.19; Si 0.51 -3.54 -4.19; Ti 5.37 1.46 0.00; Si -0.06 3.80 4.14; Si -0.06 3.80 -4.15; Si -5.60 1.49 0.00; Si -2.13 -3.53 4.15; Si -2.13 -3.53 -4.15; Si 6.01 -0.94 0.00; Ti 1.26 0.08 -6.22; Ti 1.26 0.08 6.22; Si -1.51 0.07 6.24; Si -1.51 0.07 -6.24; Si -6.21 0.17 -2.12; Si -6.21 0.17 2.12; Ti -4.91 1.34 4.17; Ti -4.91 1.34 -4.17; Ti -0.81 -2.37 -6.22; Ti -0.81 -2.37 6.22; Ti -0.80 2.51 6.21; Ti -0.80 2.52 -6.21; Ti 5.37 -1.09 4.17; Ti 5.37 -1.09 -4.17; Si 1.97 -2.37 6.24; Si 1.97 -2.37 -6.24; Si 1.98 2.51 6.23; Si 1.98 2.51 -6.23; Si -5.63 -1.11 4.16; Si -5.63 -1.11 -4.16; Si 4.04 0.07 6.24; Si 4.04 0.07 -6.24; Si -4.19 0.06 -6.24; Si -4.19 0.06 6.24; Si -3.58 -2.38 6.23; Si -3.58 -2.38 -6.23; Si -3.59 2.51 6.24; Si -3.59 2.51 -6.24; Ti 7.46 0.18 -2.04; Ti 7.46 0.18 2.04; Si -0.07 1.25 -8.29; Si -0.07 1.25 8.29; Si 0.53 -1.19 -8.29; Si 0.53 -1.19 8.29; Si -2.14 -1.21 -8.30; Si -2.14 -1.21 8.30; Si 2.60 1.23 -8.30; Si 2.60 1.23 8.30; Ti -2.85 1.23 -8.32; Ti -2.85 1.23 8.32; Ti 3.31 -1.21 -8.32; Ti 3.31 -1.21 8.32; Si -0.07 -3.64 -8.29; Si -0.07 -3.64 8.29; Si 0.53 3.69 8.29; Si 0.53 3.69 -8.29; Si 6.71 0.07 6.23; Si 6.71 0.07 -6.23; Ti -6.96 0.06 6.22; Ti -6.96 0.06 -6.22; Ti -4.92 -1.21 8.31; Ti -4.92 -1.21 -8.31; Ti 5.38 1.23 -8.31; Ti 5.38 1.23 8.31; Si -5.63 1.23 8.30; Si -5.63 1.23 -8.30; Si 6.09 -1.21 -8.29; Si 6.09 -1.21 8.29; Ti -0.80 -0.03 -10.36; Ti -0.80 -0.03 10.36; Si 1.98 -0.03 -10.36; Si 1.98 -0.03 10.36; Ti 1.26 2.41 10.36; Ti 1.26 2.41 -10.36; Ti 1.26 -2.48 -10.36; Ti 1.26 -2.48 10.36; Si -1.52 2.41 10.35; Si -1.52 2.41 -10.35; Si -1.52 -2.47 -10.36; Si -1.52 -2.47 10.36; Si -3.59 -0.06 -10.39; Si -3.59 -0.06 10.39; Si 4.64 -0.06 -10.39; Si 4.64 -0.06 10.39; Si 4.05 2.38 -10.39; Si 4.05 2.38 10.39; Si -4.18 2.38 -10.39; Si -4.18 2.38 10.39; Si -6.25 -0.03 -10.36; Si -6.25 -0.03 10.36; Si 0.53 1.13 12.41; Si 0.52 1.13 -12.41; Si -0.07 -1.31 -12.41; Si -0.07 -1.31 12.41; Si -2.12 1.12 -12.44; Si -2.12 1.12 12.44; Ti 7.43 -0.03 -10.36; Ti 7.43 -0.03 10.36; Si 2.58 -1.32 -12.44; Si 2.58 -1.32 12.44; Ti -2.87 -1.32 -12.49; Ti -2.87 -1.32 12.49; Si -0.07 3.58 -12.41; Si -0.07 3.58 12.41; Ti 3.32 1.12 -12.49; Ti 3.32 1.12 12.49; Si 0.53 -3.75 12.41; Si 0.52 -3.75 -12.41; Ti -4.91 1.12 -12.49; Ti -4.91 1.12 12.49; Ti 5.36 -1.32 -12.49; Ti 5.36 -1.32 12.49; Si -5.65 -1.32 -12.44; Si -5.65 -1.32 12.44; Si 6.11 1.12 -12.44; Si 6.11 1.12 12.44; Ti 1.24 -0.15 -14.47; Si -1.42 -0.14 -14.47; Ti -0.78 2.30 -14.47; Ti -0.78 -2.59 -14.47; Si 1.88 2.30 -14.47; Si 1.88 -2.59 -14.47; Si 3.94 -0.35 -14.47; Si -3.49 2.09 -14.47; Si -4.29 -0.35 -14.47; Si -3.49 -2.80 -14.47; Si 6.81 -0.14 -14.47; Ti -6.99 -0.15 -14.47"}, "run_times": ["relaxations with the learned potential PET-MAD, which propose the guest's sites, 4 runs (96 to 168 atoms): 245 to 498 s each on 16 vCPUs (AMD EPYC, Intel Xeon).", "r²SCAN relaxation, 24 runs (96 to 169 atoms): 132 to 903 s each on 8 vCPUs (AMD EPYC, Intel Xeon).", "r²SCAN single point, with a search for lower electronic states, in the DFT code, 3 runs (96 to 97 atoms): 451 to 560 s each on 8 vCPUs (AMD EPYC).", "PBEsol stresses of the perfect crystal, for its lattice, in the DFT code (6 atoms): 76 s on 16 vCPUs (AMD EPYC).", "PBEsol single point, with a search for lower electronic states, in the DFT code, 2 runs (96 to 97 atoms): 316 to 319 s each on 8 vCPUs (AMD EPYC).", "RPBE stresses of the perfect crystal, for its lattice, in the DFT code (6 atoms): 59 s on 16 vCPUs (AMD EPYC).", "RPBE single point, with a search for lower electronic states, in the DFT code, 2 runs (96 to 97 atoms): 223 to 255 s each on 8 vCPUs (AMD EPYC).", "r²SCAN single point, with a search for lower electronic states, in the DFT code, 7 runs (168 to 169 atoms): 850 to 1,663 s each on 16 vCPUs (AMD EPYC, Intel Xeon).", "PBEsol single point, with a search for lower electronic states, in the DFT code, 5 runs (168 to 169 atoms): 27 to 52 s each on one H100.", "RPBE single point, with a search for lower electronic states, in the DFT code, 5 runs (168 to 169 atoms): 22 to 42 s each on one H100.", "r²SCAN relaxation, 11 runs (168 to 169 atoms): 31 to 64 s each on one H100.", "r²SCAN single point, with a search for lower electronic states, in the DFT code, 4 runs (168 to 169 atoms): 120 to 144 s each on one H100."]}